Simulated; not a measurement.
{"molecule": "SnClI", "what": "The cross section and rate for the ionisation of chloroiodotin by electrons, with its polarisability, in the gas", "formula": "ClISn", "about": "Each species is calculated as one molecule in vacuum, in its lowest form found. Molecules are chosen to fill series, and some have never been made.", "series": ["The ions of MClI, in the gas", "The ions of SnIX, in the gas", "The ions of SnClX, in the gas", "The ions of SnClₙI, in the gas", "The ions of SnCl₂₋ₙIₙ, in the gas", "The ions of SnClIₙ, in the gas"], "method": {"structure": "The lowest form found of the neutral, a singlet, from starts that the learned potential OrbMol-v2 proposed. It was relaxed in ωB97X-D3(BJ), in PySCF.", "cross_section": "The binary-encounter-Bethe (BEB) model of Kim and Rudd (Phys. Rev. A 50, 3954), a formula with no fitted constant, on the binding and kinetic energies of Hartree–Fock orbitals from PySCF 2.15.1. Those are in def2-TZVP. The level with the largest share (89%) of the orbital that ωB97X-D3(BJ)'s ion lacks is moved to ωB97M-V's vertical ionisation energy, as is any that lies above that, and the others keep Hartree–Fock's energies, which are often too deep. The rates depend strongly on those levels, so they're rougher than the peak. It's the total over all the ions that a collision gives, but leaves out excitation followed by autoionisation. Orbitals of like energies are listed together. Atoms beyond Ne have that basis uncontracted, and SBKJC core potentials, after Huo and Kim (Chem. Phys. Lett. 319, 576). Ionisation from those cores is left out.", "on_G₀W₀'s_levels": "The same sum, on ωB97X-D3(BJ)'s orbitals in that basis, with their binding energies from PySCF's G₀W₀ (density-fitted, by analytic continuation), and with no level moved. Each estimates a band of the photoelectron spectrum, without spin–orbit coupling, though beyond about 20 eV a real band often breaks up into satellites. Levels that DFT puts deeper than 40 eV only keep DFT's energies, and are marked so. A level's make-up is Löwdin's, in the free atoms' orbitals.", "dipole_and_polarisability": "ωB97M-V without its VV10 term, in PySCF, with all electrons in x2c-TZVPPall and diffuse functions. The polarisability is the electronic part alone, from the dipole in small static fields."}, "checks_against_measurements": ["On 13 measured peak cross sections of main-group molecules (etchants, CO2 and halides of Si, Ga, Ge and Sn), BEB on Hartree–Fock's levels is off by a mean of 1.54 Å² (20.6%), and it misses the limits that were set beforehand (20% in values, 50% in their differences, and 85% of those with the right sign). Its mean signed error is -9.8%, and its largest is 3.71 Å². Its differences between related molecules are 38% off, and 10 of the 11 that are clearly not zero have the right sign. On those 13, BEB on G₀W₀'s levels is off by 22.7%, and misses the limits too. On 7 more (alcohols, oxides of nitrogen and C2H2), which are too few to judge, the two are off by 12.5% and 20.6%, or 16.1% and 19.5% with a rough value for SiMe4.", "The rates, and the cross sections away from the peak, aren't checked.", "On 240 measured photoelectron bands up to 20 eV, of 50 small closed-shell molecules with no metal (matched in order), G₀W₀ is off by a mean of 0.24 eV (1.6%) and at most 1.0 eV, which passes the limit of 3% that was set beforehand. On 58 measured first bands of closed shells, many with heavy atoms, G₀W₀ is off by a mean of 0.15 eV (1.3%) and at most 0.5 eV, which passes the limit of 3% that was set beforehand. Radicals' aren't checked.", "On 16 measured polarisabilities (of hydrides, halides, three metallocenes and OsO4), ωB97M-V is off by a mean of 0.31 Å³ (3.6%), which passes the limit of 6% that was set beforehand, as do its trends. It had no case like this one, so this counts as unchecked."], "vertical_ionisation_energy_eV": {"ωB97M-V": 9.37, "PBE0-D3(BJ)": 9.27, "r²SCAN-D4": 9.23, "B2GP-PLYP-D3(BJ)": 9.35, "CCSD(T)": 9.39}, "Hartree–Fock_orbitals_[binding_eV,kinetic_eV,electrons]": [[9.5, 13.5, 2, "moved to the ionisation energy"], [10.3, 14.0, 2], [10.4, 12.6, 2], [12.5, 18.4, 2], [12.6, 21.1, 2], [12.9, 18.9, 2], [16.6, 12.5, 2], [24.3, 9.8, 2], [29.0, 13.9, 2]], "BEB_cross_section_Å²": {"10 eV": 0.151, "12 eV": 1.26, "15 eV": 3.6, "20 eV": 6.92, "30 eV": 10.5, "50 eV": 12.6, "70 eV": 12.4, "100 eV": 11.3, "200 eV": 8.24, "500 eV": 4.51, "1000 eV": 2.66}, "its_peak": {"eV": 56, "Å²": 12.6}, "BEB_rate_coefficient_for_Maxwellian_electrons_m³_per_s": {"kT = 2 eV": {"value": 6.2e-16, "with_the_methods'_highest_and_lowest_ionisation_energies": [6.1e-16, 6.4e-16]}, "kT = 3 eV": {"value": 4.5e-15, "with_the_methods'_highest_and_lowest_ionisation_energies": [4.5e-15, 4.6e-15]}, "kT = 5 eV": {"value": 2.5e-14, "with_the_methods'_highest_and_lowest_ionisation_energies": [2.5e-14, 2.6e-14]}, "kT = 10 eV": {"value": 1.1e-13, "with_the_methods'_highest_and_lowest_ionisation_energies": [1.1e-13, 1.1e-13]}}, "on_G₀W₀'s_levels": {"G₀W₀_levels_[binding_eV,kinetic_eV,electrons,make-up]": [[9.5, 14.4, 2, "45% I 5p, 21% Sn 5s"], [9.9, 15.1, 2, "78% I 5p"], [10.1, 13.1, 2, "89% I 5p"], [11.8, 20.0, 4, "82% Cl 3p"], [12.2, 17.8, 2, "52% Cl 3p, 29% I 5p"], [15.6, 11.8, 2, "52% Sn 5s, 25% Cl 3p"], [21.0, 10.0, 2, "85% I 5s"], [24.5, 13.9, 2, "86% Cl 3s"]], "BEB_cross_section_Å²": {"10 eV": 0.127, "12 eV": 1.43, "15 eV": 4.1, "20 eV": 7.64, "30 eV": 11.6, "50 eV": 13.7, "70 eV": 13.4, "100 eV": 12.2, "200 eV": 8.81, "500 eV": 4.81, "1000 eV": 2.82}, "its_peak": {"eV": 54, "Å²": 13.7}, "BEB_rate_coefficient_for_Maxwellian_electrons_m³_per_s": {"kT = 2 eV": 7.1e-16, "kT = 3 eV": 5.1e-15, "kT = 5 eV": 2.8e-14, "kT = 10 eV": 1.2e-13}, "agreement": "Its first level, at 9.50 eV, is within 1% of ωB97M-V's vertical ionisation energy without its spin–orbit shift. Its peak is 8% above that on Hartree–Fock's levels, and its rate at kT = 3 eV is 13% above theirs."}, "in_ωB97M-V": {"dipole_moment_D": 2.81, "mean_polarisability_Å³": 13.9}, "atoms_in_ωB97X-D3(BJ)_Å": "Sn 0.000 0.000 0.000; Cl 0.138 -2.301 0.468; I 2.258 0.759 1.200", "run_times": ["ωB97X-D3(BJ) relaxations of a neutral species, with its vibrations, and its single points in four functionals and with spin–orbit coupling, and its ions at that structure, its Hartree–Fock orbitals and its dipole in small fields, in PySCF (3 atoms): 229 s on 4 vCPUs (Intel Xeon).", "ωB97X-D3(BJ) single points of a neutral and its cation, with the neutral's Hartree–Fock orbitals and G0W0 levels, in PySCF (3 atoms): 26 s on 4 vCPUs (Intel Xeon)."]}